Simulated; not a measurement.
{"step": "SiN(C(CH3)(NCH3))(CH3)* → Me-amd* + Si*", "abbreviations": {"Me-amd": "N,N'-dimethylacetamidinate, C4H9N2"}, "face": "IrSi(011)", "about": "Part of a network of reactions for the thermal atomic layer deposition of IrSi on itself. The slab was cut from the crystal at rev-vdW-DF2's lattice (a = 5.556, b = 3.295, c = 6.265 Å), and is 7.4 Å thick, with its lowest 50% of atoms held and Si outermost. In rev-vdW-DF2 it had the lowest surface energy, by only 1 to 3%, of 38 endings of 9 low-index faces that aren't polar, each in its smallest cell, at chemical potentials midway between those of the film's equilibria with its two neighbouring solids. In rev-vdW-DF2's tests of this slab with Cl, CO and an adatom, a finer k-mesh than the energies' moved an energy of adsorption by up to 0.03 eV (1.6%), and more held layers by 0.07 eV (4.1%), where the percentages are of those energies' mean size.", "method": "Plane-wave PAW DFT in our DFT code. rev-vdW-DF2 made the structures and vibrations, from starts that learned potentials proposed, and r²SCAN+rVV10, optB88-vdW and RPBE are single points on those structures. optB88-vdW is close kin to rev-vdW-DF2, so their agreement shows little, and RPBE has no dispersion, so it binds large fragments too weakly. A star marks what is adsorbed. Each fragment is alone in its cell on a clean face, where a film that grows is crowded and rough. Energies are electronic, with no zero-point energy unless they say so. The slab is Ir48Si48, with its lowest 48 atoms held, in a cell of 1.57 nm² by 25 Å, with a dipole correction. Its k-mesh is 2×2 shifted for structures and 2×2 shifted for energies, which are extrapolated from a Gaussian smearing of 0.2 eV. Each energy had a search for lower electronic states. rev-vdW-DF2's also tested for a magnet, and the other methods have spin only where it found one. Wavenumbers are with the slab held still, so by the reduced mass the stretch of a bond to one of its atoms is too low, by up to about half where that atom is much the lighter. Reactants and products are each at their lowest found, and apart, from runs that aren't among those timed here. Atoms count as bonded within 1.22 times the sum of their covalent radii plus 0.1 Å, and hollows of different stacking aren't told apart.", "search": "The learned potential PET-MAD began 18 scans and 40 guesses with the bonds half made, and refined the lowest, which it also tried at 24 other places. Another learned potential climbed from 32 copies of the lowest tops. DFT tried 3 of the lowest paths, and a lower one may exist. Moves between sites and conformers are taken to be faster than the step. One calculator jumped between all these structures, which is the likely cause of any warning on its trajectory's energy.", "known_errors": ["Against 15 barriers of small molecules on Ru, Rh, Ir and NiAl, derived from measurements (three are those of functionals that match molecular beams, one of them RPBE), the mean absolute error was 0.41 eV (46% of the mean size) in rev-vdW-DF2, 0.50 (55%) in r²SCAN+rVV10, 0.35 (39%) in optB88-vdW and 0.16 (18%) in RPBE. On average rev-vdW-DF2 put the 7 from the gas 0.56 eV (77%) too low, the 5 splittings on the surface 0.29 eV (31%) too low and the 3 recombinations 0.28 eV (22%) too high. In rev-vdW-DF2, 29 differences between them of over 0.2 eV (0.87 on average) were 58% off, and 86% had the right sign. So rev-vdW-DF2 missed our pass mark (0.2 eV and 25%, with differences under 50% off and 85% right in sign). RPBE met it. Trends between faces are barely tested. No measured case had a halogen, a precursor or a large ligand, or was on Mo or a silicide.", "A random 162 steps were searched again on PET-MAD alone, about three times as hard and from another seed. In rev-vdW-DF2 its top was over 0.1 eV lower (about 14% of a typical barrier) in 24, and that much higher in 11. Only 10 of the lower ones were converged saddles that lead to the products, and those were at most 0.5 eV lower.", "As a test of the program alone, VASP made r²SCAN+rVV10 single points on the same structures for 1099 steps of smaller fragments without spin. Its barriers differed from our DFT code's by a mean 0.004 eV (0.6% of their mean size), and by at most 0.03."], "outcome": "The top is a saddle that was converged on DFT's forces, with a negative curvature along its mode. DFT relaxations from its two sides gave the structures before and after it. Those could stop at 0.05 eV/Å, so either may be a shelf and no true minimum.", "top_above_the_reactants_eV": {"rev-vdW-DF2": 0.96, "r²SCAN+rVV10": 1.13, "optB88-vdW": 0.98, "RPBE": 1.21, "range": "0.25 eV, 23% of their mean size (0.17 eV without RPBE)"}, "reaction_energy_eV": {"rev-vdW-DF2": 0.3, "r²SCAN+rVV10": 0.33, "optB88-vdW": 0.33, "RPBE": 0.39, "range": "0.09 eV, 27% of their mean size (0.03 eV without RPBE)", "signs": "agree"}, "rates": {"about": "By transition-state theory, at kT/h over the highest in free energy of the top and the two sides, with no tunnelling, diffusion or count of equivalent paths. Where two fragments meet, a constant is per site, and is to be multiplied by both coverages. The adsorbate's atoms vibrate harmonically on a rigid slab, with imaginary modes and those under 50 cm⁻¹ raised to that, which understates the entropy of what is loosely bound.", "°C": [200, 300, 400], "forward": {"rev-vdW-DF2_zero_point_change_to_the_top_eV": -0.06, "rev-vdW-DF2_prefactor_over_the_top_at_300_°C_per_s": "6.6e+12", "log10_rate_constant_per_s": {"rev-vdW-DF2": [3.2, 4.9, 6.2], "r²SCAN+rVV10": [1.4, 3.4, 4.8], "optB88-vdW": [3.0, 4.7, 6.0], "RPBE": [0.5, 2.7, 4.2], "range": [2.7, 2.2, 2.0], "range_without_RPBE": [1.8, 1.5, 1.4]}}, "backward": {"rev-vdW-DF2_zero_point_change_to_the_top_eV": -0.04, "rev-vdW-DF2_prefactor_over_the_top_at_300_°C_per_s": "9.3e+12", "log10_rate_constant_per_s": {"rev-vdW-DF2": [6.4, 7.6, 8.4], "r²SCAN+rVV10": [4.8, 6.3, 7.3], "optB88-vdW": [6.4, 7.6, 8.4], "RPBE": [4.6, 6.1, 7.1], "range": [1.8, 1.5, 1.3], "range_without_RPBE": [1.6, 1.3, 1.1]}}}, "in_rev-vdW-DF2": {"apart": {"SiN(C(CH3)(NCH3))(CH3)*": "N to 1 Si; Si to 4 Ir and 2 Si", "Me-amd*": "N to 1 Si (×2)", "Si*": "Si to 3 Ir and 2 Si"}, "along_the_path": {"before": {"eV_against_the_top_on_the_structures_mesh": -0.63, "parting_N11–Si16_Å": 1.82, "bonded": "N to 1 Si; Si to 3 Ir and 3 Si"}, "top": {"eV_against_the_top_on_the_structures_mesh": 0.0, "parting_N11–Si16_Å": 2.29, "bonded": "N to 1 Si; Si to 3 Ir and 2 Si"}, "after": {"eV_against_the_top_on_the_structures_mesh": -0.07, "parting_N11–Si16_Å": 2.84, "bonded": "N to 1 Si; N to 1 Ir; Si to 3 Ir and 2 Si"}}, "at_the_top": {"bonds_to_the_slab_Å": {"N5–Si(s)": [1.82], "Si16–Ir(s)": [2.42, 2.59, 2.67], "Si16–Si(s)": [2.58, 2.62]}, "own_bonds_Å": {"C1–N5": 1.47, "N5–C6": 1.34, "C6–C7": 1.5, "C6–N11": 1.34, "N11–C12": 1.47, "N11–Si16": 2.29}, "bader_charge_e": 0.06, "bader_charges_e": {"C1": 0.32, "N5": -1.4, "C6": 1.01, "C7": 0.02, "N11": -1.13, "C12": 0.32, "Si16": 0.7}, "work_function_eV": {"clean": 4.95, "with_it": 3.9}, "d_band_centre_of_the_bonded_atoms_when_clean_eV": -2.12, "largest_move_of_a_slab_atom_Å": 0.2, "wavenumbers_cm-1": "86i 51 71 76 96 142 166 185 195 216 241 263 295 310 346 385 520 564 606 815 947 1003 1022 1080 1092 1112 1131 1162 1346 1363 1377 1408 1420 1425 1435 1442 1450 1455 1483 2912 2917 2952 2975 2984 3001 3001 3003 3083", "structure_Å": "C1 0.00 0.00 2.67; H2 -0.59 -0.37 3.53; H3 0.09 -0.82 1.94; H4 1.02 0.27 3.00; N5 -0.67 1.12 2.00; C6 -1.05 2.22 2.67; C7 -0.67 2.41 4.11; H8 -0.08 1.58 4.50; H9 -1.57 2.52 4.74; H10 -0.09 3.33 4.22; N11 -1.78 3.15 2.04; C12 -2.03 4.43 2.72; H13 -1.09 4.99 2.86; H14 -2.52 4.29 3.70; H15 -2.68 5.03 2.08; Si16 -3.68 2.54 0.93; Si(s) -0.81 1.06 0.18; Si(s) -3.78 2.96 -1.66; Ir(s) -3.14 0.77 -0.63; Ir(s) -1.61 3.31 -0.41; Ir(s) -5.75 1.78 -0.59; Si(s) -5.57 4.09 0.07"}}, "run_times": ["a search for a fragment's poses with the learned potential PET-MAD (112 atoms): 851 s on 16 vCPUs (AMD EPYC).", "a search for a step's saddles with the learned potential PET-MAD (112 atoms): 1,374 s on 16 vCPUs (AMD EPYC).", "rev-vdW-DF2 search for a saddle and its ends in our DFT code, with the learned potential PET-MAD choosing the steps, 2 runs (112 atoms): 569 to 848 s each on 16 vCPUs (AMD EPYC).", "rev-vdW-DF2 relaxation of a slab in our DFT code (96 atoms): 55 s on 16 vCPUs (AMD EPYC).", "rev-vdW-DF2 single point on a slab in our DFT code, with a search for lower electronic states, 3 runs (96 to 112 atoms): 29 to 408 s each on 16 vCPUs (AMD EPYC, Intel Xeon).", "r²SCAN+rVV10 single point on a slab in our DFT code, with a search for lower electronic states, 2 runs (96 to 112 atoms): 116 to 715 s each on 16 vCPUs (AMD EPYC, Intel Xeon).", "optB88-vdW single point on a slab in our DFT code, with a search for lower electronic states, 2 runs (96 to 112 atoms): 31 to 44 s each on 16 vCPUs (AMD EPYC).", "RPBE single point on a slab in our DFT code, with a search for lower electronic states, 2 runs (96 to 112 atoms): 21 to 126 s each on 16 vCPUs (AMD EPYC, Intel Xeon).", "searches for saddles and their ends with a learned potential, and not DFT (112 atoms): 27 s on one shared H100.", "rev-vdW-DF2 force constants of an adsorbate by finite differences in our DFT code, 3 runs (112 atoms): 1,008 to 2,649 s each on 16 vCPUs (AMD EPYC, Intel Xeon)."]}